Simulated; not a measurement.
{"formula": "Mg2TeSe", "space_group": "P3m1", "property": "infrared spectrum", "method": {"name": "r²SCAN+rVV10, from the harmonic vibrations at Γ and the Born charges, with the response to a field in r²SCAN", "program": "dft", "known_error": "In our tests of r²SCAN on 200 measured infrared and Raman lines of 41 crystals, half of the frequencies were within 1.6% and nine in ten within 7%, soft ones worst, but no intensity was compared with a measurement."}, "notes": ["By symmetry, the optical modes are 3A1 + 3E, seen in both Raman and infrared spectra.", "Only a few kinds of bond are examined in naming a mode's motion, so it may also stretch others.", "The lines are at their harmonic, transverse frequencies. Stability away from Γ wasn't calculated. Intensities are areas, averaged over directions and for a mole of the formula as it's written. A relative one has the largest as 100. Brackets give the direction of the field that is absorbed. Only the main shares of the kinetic energy are given.", "The values leave out spin–orbit coupling.", "The remaining notes are on the crystal's structure and ground state.", "The gap in r²SCAN+rVV10 is typically 20 to 30% too narrow, by our tests.", "With spin–orbit coupling a gap in r²SCAN+rVV10 is usually too narrow, so it needn't be nearer the real one than the gap without."], "caution": "The crystal's structure or ground state is in some doubt; see the notes after the results.", "structure": {"cell": {"a": 4.38, "c": 7.116}, "sites": [["Mg", "1a", 0, 0, 0], ["Mg", "1b", "1/3", "2/3", 0.4598], ["Te", "1a", 0, 0, 0.6073], ["Se", "1b", "1/3", "2/3", 0.0989]], "relaxed_in": "r²SCAN+rVV10", "starting_structure": "a calculated one from the Alexandria database"}, "values": {"infrared_active_lines": 6, "strongest_line_cm-1": 259, "its_intensity_km_per_mol": 452, "total_intensity_km_per_mol": 1108, "highest_polar_longitudinal_frequency_cm-1": 327, "lines": [{"frequency_cm-1": 49, "symmetry": "E (⊥ c)", "relative_intensity": 0, "raman_active": true, "kinetic_energy": "Se 45%, Te 35%, Mg 20%"}, {"frequency_cm-1": 144, "symmetry": "A1 (∥ c)", "relative_intensity": 0, "raman_active": true, "kinetic_energy": "Se 55%, Te 41%"}, {"frequency_cm-1": 238, "symmetry": "A1 (∥ c)", "relative_intensity": 70, "raman_active": true, "kinetic_energy": "Mg 86%", "motion": "stretches Mg–Te"}, {"frequency_cm-1": 247, "symmetry": "E (⊥ c)", "relative_intensity": 57, "raman_active": true, "kinetic_energy": "Mg 77%, Se 23%", "motion": "stretches Mg–Se"}, {"frequency_cm-1": 259, "symmetry": "E (⊥ c)", "relative_intensity": 100, "raman_active": true, "kinetic_energy": "Mg 84%", "motion": "stretches Mg–Te"}, {"frequency_cm-1": 299, "symmetry": "A1 (∥ c)", "relative_intensity": 19, "raman_active": true, "kinetic_energy": "Mg 92%", "motion": "stretches Mg–Se"}]}, "ground_state": {"method": "r²SCAN+rVV10", "program": "dft", "energy_above_hull_meV_per_atom": 35, "magnetic_order": "none"}, "notes_on_the_results": {"notes": ["The Born charges, as means over directions and each element's atoms, are 1.91 for Mg, −1.83 for Te and −2.00 for Se.", "The remaining notes are on the crystal's structure and ground state.", "Another structure of this formula, one from Alexandria in space group I-42d, lies 12 meV per atom below the crystal."]}, "run_times": {"this_property": ["r²SCAN+rVV10 finite-difference Γ-point phonons with their ground state (4 atoms, 144 k-points): 16 s on 16 vCPUs (AMD EPYC).", "r²SCAN DFPT permittivity and Born charges with their ground state (4 atoms, 144 k-points, further k-points of its own for the field's response): 37 s on 4 vCPUs (AMD EPYC).", "Together these used 6.7 vCPU-minutes."]}}